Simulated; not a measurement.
{"conductor": "Ir (fcc)", "space_group": "Fm-3m (225)", "shape": "a free-standing wire along [110]", "atoms_in_the_bare_cut's_repeat": "Ir10", "nominal_diameter_nm_at_r²SCAN's_lattice": 0.82, "series": ["The wires of Ir (fcc) along [110]", "Conductors' bare wires of about 0.8 nm in diameter"], "about": "The ballistic conductance counts the channels that are open along the current, with the atoms at rest. It's the most that this perfect periodic structure could pass, with ideal contacts, and isn't a resistivity: a real line conducts far less once it's longer than a mean free path, and roughness can scatter its surface's states most.", "method": "Plane-wave PAW DFT in VASP, in r²SCAN, PBEsol, RPBE and PBEsol+SOC, at 450 eV, with the datasets Ir, about 11 Å of vacuum and no dipole correction. The structure is r²SCAN's, and in PBEsol and RPBE it's scaled evenly to that method's own bulk volume, without being relaxed again. PBEsol+SOC adds spin–orbit coupling to PBEsol's converged potential, without further self-consistency. The self-consistent run, which gives the work function, has a Gaussian smearing of 0.06 eV, and k-points that span 60 Å or more. In its fixed potential we took the bands and their slopes at 96 k-points in r²SCAN, on a mesh that is 4 times as fine near the Fermi level. Our own script then continued each level linearly across its cell of that mesh, found the chemical potential at 300 K, and averaged the number of open channels over the electrons' energies. The bulk's values are calculated likewise, along the same direction. The nominal diameter and cross-section are those of a cylinder that holds the conductor's atoms at the bulk's mean volume for an atom. The excess energy is at 0 K, over as much of the bulk crystal as its atoms make. 1 fΩ m² is 10⁻¹⁵ Ω m², and one quantum is 77.5 µS.", "structure_found_by": "Of the round cuts of about this diameter through the crystal, we took the one that breaks the fewest bonds for its girth, by a count of bonds and not by DFT. It keeps r²SCAN's bulk lattice along its axis, in the shortest repeat. PBEsol relaxed all its atoms, both as cut and from a shaken start with no symmetry. The shaken one ended no lower, to within 5 meV, so r²SCAN then relaxed the other. Longer repeats and other packings weren't searched, so it needn't be the lowest form, and a real wire might reconstruct or break up. r²SCAN's relaxation has 0.1 eV of smearing, and k-points that span 40 Å or more. With those it also tried a start with parallel moments and one with mixed signs. The cell is 0.049 eV lower with moments, so it was relaxed again with them, and the other methods start from those. Each method's final run also started from larger moments, whose state is taken, with no further relaxation, if it's over 3 meV lower. r²SCAN was also searched again with its final run's settings, from parallel and mixed moments, and the lowest settled state is taken if it's over 3 meV lower, in that method alone and with no further relaxation. Another magnetic order may be lower still.", "tests": "Our sums gave free electrons' exact conductance within 1% in one, two and three dimensions, but they can miscount at a node or a small gap, usually upwards, unless the mesh there is very fine. Several metals' bulk conductances are within about 1% of those that a second code, our DFT code, gave by another method, and CoSi's and CuAl2's within 3%. A finer mesh moved most tested bulks' by at most about 1%. In six wires, of Cu, Ru, Mo, NiAl, CoSi and NbAs, a cutoff of 600 eV, 5 Å more vacuum or denser k-points in the self-consistent run moved r²SCAN's conductance by at most 1.3%, its excess energy by 0.2% and its work function by 0.09 eV (2%). Two other settings matter more. ", "lab_check": "The conductance hasn't been checked against measurements. The work functions missed our check, on 24 clean faces of ten elements, in films of 1.5 nm or more, against Derry, Kern and Worth's recommended values (as arXiv:1902.07811 quotes them). On average r²SCAN's were 0.28 eV (5.9%) off, PBEsol's 0.20 eV (4.2%) and RPBE's 0.41 eV (8.7%), mostly too low, where our mark was 5%. Their changes between faces were 38 to 43% off, against a mark of 35%, though about 89% had the right sign.", "doubts": ["Some of these results are doubtful; see the notes after them."], "results": {"r²SCAN": {"ballistic_conductance_along": {"[110]": {"in_quanta_of_2e2_over_h": 11.0, "per_area_of_the_cross_section_per_fOhm_m2": 1.62, "the_bulk's_per_fOhm_m2": 2.01, "over_the_bulk's": 0.807, "quanta_with_the_chemical_potential_shifted_by_eV": {"-0.2": 12.6, "-0.1": 11.9, "+0.1": 11.5, "+0.2": 11.4}, "percent_in_the_up_spin": 48, "conductivity_over_the_bulk's_if_all_states_had_one_lifetime": 0.474}}, "density_of_states_at_the_chemical_potential_per_eV_and_atom_of_the_conductor": 1.29, "the_bulk's_density_of_states": 0.876, "work_function_eV": 5.23, "excess_energy_eV_per_atom": 1.39, "excess_energy_per_nominal_surface_J_m2": 3.18, "moments_in_the_atoms'_spheres_muB": {"least": 0.06, "most": 0.57, "sum": 2.82}}, "PBEsol": {"lengths_scaled_by": 0.9951, "ballistic_conductance_along": {"[110]": {"in_quanta_of_2e2_over_h": 12.9, "per_area_of_the_cross_section_per_fOhm_m2": 1.92, "the_bulk's_per_fOhm_m2": 2.04, "over_the_bulk's": 0.939, "quanta_with_the_chemical_potential_shifted_by_eV": {"-0.2": 12.0, "-0.1": 12.6, "+0.1": 11.2, "+0.2": 10.7}, "conductivity_over_the_bulk's_if_all_states_had_one_lifetime": 0.391}}, "density_of_states_at_the_chemical_potential_per_eV_and_atom_of_the_conductor": 2.13, "the_bulk's_density_of_states": 0.895, "work_function_eV": 5.32, "excess_energy_eV_per_atom": 1.467, "excess_energy_per_nominal_surface_J_m2": 3.39, "moments_in_the_atoms'_spheres_muB": "none"}, "RPBE": {"lengths_scaled_by": 1.0091, "ballistic_conductance_along": {"[110]": {"in_quanta_of_2e2_over_h": 12.3, "per_area_of_the_cross_section_per_fOhm_m2": 1.78, "the_bulk's_per_fOhm_m2": 1.99, "over_the_bulk's": 0.895, "quanta_with_the_chemical_potential_shifted_by_eV": {"-0.2": 11.9, "-0.1": 12.5, "+0.1": 11.3, "+0.2": 10.6}, "percent_in_the_up_spin": 48, "conductivity_over_the_bulk's_if_all_states_had_one_lifetime": 0.396}}, "density_of_states_at_the_chemical_potential_per_eV_and_atom_of_the_conductor": 2.07, "the_bulk's_density_of_states": 0.967, "work_function_eV": 5.05, "excess_energy_eV_per_atom": 1.184, "excess_energy_per_nominal_surface_J_m2": 2.66, "moments_in_the_atoms'_spheres_muB": {"least": 0.03, "most": 0.17, "sum": 0.92}}, "PBEsol+SOC": {"lengths_scaled_by": 0.9951, "ballistic_conductance_along": {"[110]": {"in_quanta_of_2e2_over_h": 9.33, "per_area_of_the_cross_section_per_fOhm_m2": 1.39, "the_bulk's_per_fOhm_m2": 1.94, "over_the_bulk's": 0.717, "quanta_with_the_chemical_potential_shifted_by_eV": {"-0.2": 9.37, "-0.1": 9.65, "+0.1": 10.8, "+0.2": 10.7}, "conductivity_over_the_bulk's_if_all_states_had_one_lifetime": 0.285}}, "density_of_states_at_the_chemical_potential_per_eV_and_atom_of_the_conductor": 1.75, "the_bulk's_density_of_states": 0.91}}, "agreement_on_the_conductance_per_area": {"[110]": {"range_across_methods_as_percent_of_their_mean": 31, "it_is": "below the bulk's in every method"}}, "inside_the_wire": {"about": "In r²SCAN. The shares of the conductance along [110] weigh each state by its projections on the atoms' spheres, which favour d orbitals.", "a_bond_joins_atoms_of_the_ideal_cut_within_A": 3.27, "percent_of_the_bulk's_bonds_lost": 30, "mean_change_in_a_bond's_length_percent": -2.2, "widest_distance_across_between_nuclei_A": 6.9, "percent_of_atoms_that_lost_a_bond": 80, "percent_of_the_conductance_on_those": 81}, "structure_in_r²SCAN": {"repeat_A": [[2.724, 0.0, 0.0]], "currents'_directions": {"[110]": [1.0, 0.0, 0.0]}, "atoms_A": [["Ir", 0.0, 3.369, 7.808], ["Ir", 1.362, 5.681, 7.867], ["Ir", 1.362, 4.154, 10.041], ["Ir", 0.0, 4.896, 5.634], ["Ir", 1.362, 2.683, 5.686], ["Ir", 1.362, 1.095, 7.89], ["Ir", 0.0, 1.882, 9.951], ["Ir", 0.0, 6.367, 9.989], ["Ir", 1.362, 7.168, 5.724], ["Ir", 0.0, 7.955, 7.785]], "their_moments_muB": [0.04, 0.04, 0.13, 0.13, 0.15, 0.54, 0.44, 0.15, 0.44, 0.54]}, "notes_on_the_results": {"doubts": ["It has moments in r²SCAN, unlike the bulk in these runs. r²SCAN tends to overestimate a metal's moments, so they may be too large or spurious.", "The methods differ by over half on the largest moment, which is part of their spread."]}, "run_times": ["r²SCAN relaxation of a bulk crystal, in VASP, 2 runs (1 atoms): 13 to 29 s each on 16 vCPUs (AMD EPYC).", "r²SCAN bands of a bulk crystal, in VASP (1 atoms): 200 s on 16 vCPUs (AMD EPYC).", "PBEsol relaxation of a bulk crystal, in VASP, 2 runs (1 atoms): 6 to 26 s each on 16 vCPUs (AMD EPYC).", "PBEsol bands of a bulk crystal, in VASP (1 atoms): 95 s on 16 vCPUs (AMD EPYC).", "RPBE relaxation of a bulk crystal, in VASP, 2 runs (1 atoms): 7 to 15 s each on 16 vCPUs (AMD EPYC).", "RPBE bands of a bulk crystal, in VASP (1 atoms): 379 s on 16 vCPUs (AMD EPYC).", "PBEsol bands with spin–orbit coupling of a bulk crystal, in VASP (1 atoms): 740 s on 16 vCPUs (AMD EPYC).", "PBEsol relaxation of a wire, in VASP, 2 runs (10 atoms): 96 to 154 s each on 16 vCPUs (AMD EPYC).", "r²SCAN relaxation of a wire, in VASP, 2 runs (10 atoms): 182 to 773 s each on 16 vCPUs (AMD EPYC).", "r²SCAN single point of a wire, in VASP, 5 runs (10 atoms): 283 to 933 s each on 16 vCPUs (AMD EPYC, Intel Xeon).", "r²SCAN bands of a wire, in VASP (10 atoms): 1,849 s on 16 vCPUs (AMD EPYC).", "r²SCAN single point of a bulk crystal, in VASP (1 atoms): 60 s on 16 vCPUs (AMD EPYC).", "PBEsol bands of a wire, in VASP (10 atoms): 801 s on 16 vCPUs (Intel Xeon).", "PBEsol single point of a wire, in VASP (10 atoms): 158 s on 16 vCPUs (AMD EPYC).", "PBEsol single point of a bulk crystal, in VASP (1 atoms): 30 s on 16 vCPUs (AMD EPYC).", "RPBE bands of a wire, in VASP (10 atoms): 807 s on 16 vCPUs (Intel Xeon).", "RPBE single point of a wire, in VASP (10 atoms): 133 s on 16 vCPUs (Intel Xeon).", "RPBE single point of a bulk crystal, in VASP (1 atoms): 32 s on 16 vCPUs (AMD EPYC).", "PBEsol bands with spin–orbit coupling of a wire, in VASP (10 atoms): 1,121 s on 16 vCPUs (AMD EPYC)."]}